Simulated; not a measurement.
{"formula": "C5H11NO2", "space_group": "P2_1/c", "property": "relaxed structure and formation energy", "method": {"name": "r²SCAN+rVV10", "program": "dft", "known_error": "On molecular and organic crystals with hydrogen in our tests, none with a Hubbard U, it put 14 formation energies 0.1 eV per atom below their measured enthalpies, and made volumes 5% too small, on average. Its competing phases and elements may have used any of our builds. Put on one zero, their energies agreed within 0.13 meV per atom in nine of ten, but about one magnetic run in fifty ended in another state."}, "notes": ["The hull is built from a list of measured and predicted phases of these elements, in the same method. Most of those were relaxed by a learned potential and then loosely by DFT, which in a few left the potential's cell as it was.", "The formation energy leaves out zero-point energy, which matters with so much hydrogen, and in our tests those of compounds rich in N–H bonds lay 0.06 to 0.19 eV per atom below their measured enthalpies.", "The cohesive energy is relative to free atoms, and not to free molecules.", "An organic compound can lie far above the hull and still keep, since its bonds change only over high barriers.", "The groups are judged by their atoms' distances, and leave out bonds to metals.", "A label such as C1 counts that element's sites, in the structure's order.", "The formation energy is relative to graphite, H₂ molecules, O₂ molecules and N₂ molecules.", "In a crystal of molecules, the gap in r²SCAN+rVV10 was typically 35 to 45% narrower than by G₀W₀ in our tests."], "structure": {"cell": {"a": 5.168, "b": 9.238, "c": 13.07, "beta": 99.34}, "sites": [["C", "4e", 0.0138, 0.0791, 0.3544], ["C", "4e", 0.03, 0.6738, 0.4173], ["C", "4e", 0.166, 0.6262, 0.3283], ["C", "4e", 0.2964, 0.4796, 0.3499], ["C", "4e", 0.354, 0.757, 0.8044], ["H", "4e", 0.064, 0.2213, 0.5995], ["H", "4e", 0.1187, 0.0952, 0.0695], ["H", "4e", 0.1738, 0.684, 0.488], ["H", "4e", 0.1555, 0.1009, 0.8677], ["H", "4e", 0.2441, 0.6624, 0.7714], ["H", "4e", 0.2329, 0.0342, 0.4931], ["H", "4e", 0.4125, 0.0815, 0.3947], ["H", "4e", 0.383, 0.0572, 0.7841], ["H", "4e", 0.4814, 0.7056, 0.2514], ["H", "4e", 0.452, 0.4885, 0.4169], ["H", "4e", 0.4767, 0.7233, 0.8764], ["O", "4e", 0.0547, 0.1121, 0.2585], ["O", "4e", 0.203, 0.5548, 0.121], ["N", "4e", 0.2397, 0.0765, 0.4216]], "relaxed_in": "r²SCAN+rVV10", "before_relaxation": {"source": "a measured one from the Crystallography Open Database", "space_group": "P2_1/c", "cell": {"a": 5.211, "b": 9.91, "c": 13.065, "beta": 98.1}, "sites": [["C", "4e", 0.0107, 0.0807, 0.3549], ["C", "4e", 0.039, 0.6833, 0.4139], ["C", "4e", 0.1725, 0.6408, 0.3228], ["C", "4e", 0.3233, 0.5111, 0.3463], ["C", "4e", 0.3379, 0.7445, 0.7912], ["H", "4e", 0.067, 0.235, 0.602], ["H", "4e", 0.079, 0.112, 0.069], ["H", "4e", 0.174, 0.699, 0.4733], ["H", "4e", 0.205, 0.062, 0.863], ["H", "4e", 0.222, 0.664, 0.768], ["H", "4e", 0.229, 0.039, 0.4803], ["H", "4e", 0.38, 0.084, 0.392], ["H", "4e", 0.412, 0.019, 0.788], ["H", "4e", 0.443, 0.73, 0.235], ["H", "4e", 0.453, 0.524, 0.406], ["H", "4e", 0.455, 0.714, 0.851], ["O", "4e", 0.0488, 0.1173, 0.2592], ["O", "4e", 0.2024, 0.5581, 0.1183], ["N", "4e", 0.2354, 0.0725, 0.4182]]}}, "values": {"formation_energy_eV_per_atom": -0.405, "energy_above_hull_meV_per_atom": 80, "cohesive_energy_eV_per_atom": 4.34, "band_gap_eV": 6.27, "gap_is_direct": false, "least_direct_gap_eV": 6.3, "density_g_per_cm3": 1.26, "volume_Å3_per_atom": 8.1, "magnetic_order": "none", "covalent_groups_of_non_metals_per_formula_unit": {"C5H11NO2": 1}, "dimensions_of_bonding": 0, "is_polar": false, "nearest_neighbours_Å": {"H–N": 1.01, "C–H": 1.09, "C–O": 1.23}, "neighbours": {"C1": "2 O at 1.23 and 1.34 Å and 1 N at 1.34 Å", "C2, C4 and C5": "3 H at 1.09 Å and 1 C at 1.52 Å", "C3": "1 O at 1.48 Å and 3 C at 1.52 Å", "H1, H2, H3, H4, H5, H8, H9, H10 and H11": "1 C at 1.09 Å", "H6": "1 N at 1.02 Å, facing 1 O at 1.89 Å (N–H···O 176°)", "H7": "1 N at 1.01 Å, facing 1 O at 2.05 Å (N–H···O 163°)", "O1": "2 C at 1.34 and 1.48 Å (121° apart)", "O2": "1 C at 1.23 Å", "N": "2 H at 1.01 and 1.02 Å (120° apart) and 1 C at 1.34 Å"}, "lowest_mixture_of_other_formulas": [{"formula": "NH3·H2O", "space_group": "Pbca", "share_of_atoms": 0.368, "formation_energy_eV_per_atom": -0.675}, {"formula": "CH4", "space_group": "I-43m", "share_of_atoms": 0.263, "formation_energy_eV_per_atom": -0.258, "structure_is_from": "the Materials Project"}, {"formula": "C", "share_of_atoms": 0.21}, {"formula": "H2O", "space_group": "R-3", "share_of_atoms": 0.158, "formation_energy_eV_per_atom": -1.067, "structure_is_from": "the Materials Project"}], "energy_above_that_mixture_meV_per_atom": 80}, "measured": ["Measured at 100 K: a = 5.211 Å, b = 9.910 Å, c = 13.065 Å and β = 98.10° (Bursavich and Fronczek, Acta Crystallographica C, 1997; COD 2006725). The relaxed volume is 7.8% smaller. In the measured cell, the relaxed fractional coordinates put the farthest atom 0.47 Å from its measured place.", "Measured: volume 8.79 Å³/atom (100 K, diffraction)."], "notes_on_the_results": {"notes": ["DFT reaches this structure both by itself and after a learned potential has taken the relaxation's first steps. No distortion of lower symmetry was looked for, except any that an order of spins or orbitals brings, so the crystal may be unstable against one.", "Its volume ends 8% smaller and its cell's b ends 7% shorter than in the measured structure from which it began. The calculation leaves out thermal and zero-point expansion.", "The strongest bonds, judged by their lengths, form separate C₅H₁₁O₂N groups, and the shortest contact between those is H–O at 1.89 Å. Between atoms other than H it is O–N at 2.91 Å.", "Another structure of this formula, a measured one (COD 2005161) in space group P-1, made of separate C₅H₁₁O₂N molecules whose atoms are bonded differently, lies 15 meV per atom below the crystal. That structure has a formation energy of −0.420 eV per atom and 7.2 Å³ per atom, and is listed with 38 atoms in its primitive cell. On its own mesh of k-points, that structure's gap is 5.4 eV in r²SCAN+rVV10.", "No moments survive from a start with parallel spins.", "The band gap is indirect, from a point near k = (0.12, 0, −0.38) to a point near k = (0.01, 0.06, 0.1). At their nearest, the two edges' k-points lie 0.20 Å⁻¹ apart. The least direct gap lies at a point near k = (0.01, 0, 0.14). Here k is in the reciprocal axes of the conventional cell."]}, "run_times": {"relaxation_and_ground_state": ["The learned potential PET-MAD, first guess at the structure, which DFT may not use (76 atoms): 39 s on 4 vCPUs (Intel Xeon).", "r²SCAN+rVV10 single point, 2 runs (76 atoms, 16 k-points, spin-polarised): 14 to 21 s each on 16 vCPUs (Intel Xeon).", "r²SCAN+rVV10 relaxation, 5 runs (76 atoms): from 10 s (16 k-points, 2 steps) to 41 s (16 k-points, 14 steps) on 16 vCPUs (Intel Xeon), summing to 1.9 min.", "r²SCAN+rVV10 single point with band energies, 3 runs (76 atoms, 16 k-points): from 9 s (bands at 20 k-points) to 17 s (bands at 15 k-points) on 16 vCPUs, summing to 42 s.", "Together these used 54 vCPU-minutes."]}}